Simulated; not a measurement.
{"formula": "Y2MgSe4", "space_group": "Fd-3m", "property": "point defect", "of": {"defect": "F on Se's site"}, "method": {"name": "HSE06 supercell at one k-point, with the atoms held where r²SCAN+rVV10 left them after a search in PBEsol, and corrected for its size", "program": "VASP 6.6.1, with our DFT code for the band gap and the permittivities, and pydefect 0.10.1 for the correction", "known_error": "Twenty donors' levels were 0.13 eV from measured ones on average, but the eight deeper than 0.1 eV were 0.3 off and the worst 1.2."}, "notes": ["Charges from +1 to −1 were calculated, in a supercell of 56 atoms whose images lie 11.6 Å apart. There, at one mean-value k-point, away from Γ, VASP relaxed ten defect structures with PBEsol, and then, with r²SCAN+rVV10, the best at each charge that the defect held. A relaxation stops, often at its first step in the second functional, once it is predicted to gain under 4 meV more in the first or 8 meV in the second, and that gain is counted. One that runs out of steps may have up to 50 meV left. The size correction (after Kumagai and Oba) uses a static permittivity of 12.1.", "Only the nearest neighbours are listed, so longer bonds may be left out.", "A shallow level's depth isn't the hybrid's own, since the model takes its mass and permittivity from the study in r²SCAN.", "The remaining notes are on the crystal's structure and ground state.", "The gap in r²SCAN+rVV10 is typically 20 to 30% too narrow, by our tests."], "caution": "Some of these results are doubtful; see the notes after them.", "values": {"host_band_gap_eV": 2.17, "stable_charges": [1, 0], "transition_levels": [{"charges": "+1/0", "above_valence_band_eV": 2.13, "below_conduction_band_eV": 0.04, "kind": "shallow donor"}]}, "structure": {"origin_choice": 2, "cell": {"a": 11.588}, "sites": [["Y", "16c", 0, 0, 0], ["Mg", "8b", 0.375, 0.375, 0.375], ["Se", "32e", 0.2459, 0.2459, 0.2459]], "relaxed_in": "r²SCAN+rVV10", "starting_structure": "a calculated one from the Materials Project"}, "ground_state": {"method": "r²SCAN+rVV10", "program": "our DFT code", "energy_above_hull_meV_per_atom": 7, "magnetic_order": "none"}, "notes_on_the_results": {"notes": ["VASP then ran HSE06 on two of the defect's structures and on the perfect cell, with the atoms held. Those are the states that were stable in r²SCAN or might become so, and the hybrid hasn't tested any other charge. The valence-band top is the perfect cell's highest level, moved by r²SCAN's step from its k-point to the true top, and the gap of 2.2 eV is HSE06's by our DFT code.", "As the Fermi level rises through the gap, the defect's charge goes from +1 to 0. (+1/0) is shallow: no deeper state of its electron was found, and a hydrogen-like model with a calculated band mass of 0.39 free-electron masses binds it by roughly 0.036 eV. No negative state was found to be stable in the gap.", "Counting from the valence-band top, the study from r²SCAN+rVV10's energies, in the same gap, has (+1/0) shallow, about 0.036 eV from the conduction-band bottom by a hydrogen-like model.", "At a charge of +1, it has 3 Y at 2.38 Å, where Se had 1 Mg at 2.59 Å and 3 Y at 2.85 Å (of which 1 Mg is now 5.20 Å away), and lies 0.9 Å off the site, and one Mg atom has moved 1.7 Å away from the defect's site.", "In HSE06 some of the charge is in a band at a charge of 0, so that state is left out.", "At a charge of −1 the extra electrons spread widely from each of the search's usual starting structures that settled in PBEsol, whose conduction band lies too low. So four distorted starting structures were relaxed again at a k-point where that band lies 0.68 eV higher. None gave a settled structure with those electrons localised in the gap. A DX centre isn't ruled out.", "These further numbers aren't settled. A state at a charge of 0 isn't counted, since some of the charge is in a band. If it is counted, then by HSE06's own states, at +1 and 0, (+1/0) lies 0.37 eV inside the conduction band. The energy of so spread an electron depends on the cell. At its one k-point, the perfect crystal's lowest empty level lies 0.46 eV above the conduction-band bottom, and the electron gains up to 0.08 eV by exchange with itself."]}, "run_times": {"this_property": ["Our DFT code, r²SCAN single point, 2 runs (14 atoms): 11 s (3×3×3 k-mesh) and 12 s (5×5×5 k-mesh) on 4 vCPUs (AMD EPYC).", "Our DFT code, r²SCAN single point with band energies, 3 runs (14 atoms): from 8 s (3×3×3 k-mesh, bands at 2 k-points) to 14 s (3×3×3 k-mesh, bands at 22 k-points) on 4 vCPUs (AMD EPYC), summing to 35 s.", "Our DFT code, HSE06 single point (14 atoms, 3×3×3 k-mesh): 29 s on 16 vCPUs (AMD EPYC).", "Our DFT code, r²SCAN DFPT Γ-point phonons, permittivity and Born charges with their ground state (14 atoms, 4×4×4 k-mesh, further k-points of its own for the field's response): 64 s on 16 vCPUs (AMD EPYC).", "pydefect, finite-size charge corrections, 10 runs: 2 to 3 s each on 4 vCPUs, summing to 21 s.", "Its runs, timed or not, include those on the perfect crystal, and the semilocal search for the defect's structures."]}}